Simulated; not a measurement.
{"formula": "Sc6RuP2", "space_group": "P-62m", "property": "electric field gradients and quadrupole couplings", "method": {"name": "r²SCAN", "program": "dft", "known_error": "In our tests on 74 crystals, none a known magnet or with a U, 83 quadrupole couplings lay typically 10% from the measured ones, but small ones can be far off, and in four salts with nearly degenerate d orbitals Fe's Mössbauer splittings were mostly 1.6 to 3 times too large."}, "notes": ["The gradients are for atoms at rest. Vzz is the tensor's principal value of largest size. A coupling is the size of eQVzz/h, for the isotope's tabulated quadrupole moment Q (Stone, IAEA, INDC(NDS)-0833, 2021). A site's number counts its element's sites in the structure's order.", "The gradients are those of the magnetic state, whose order, uneven filling of the orbitals or slight distortion can give a site a gradient or an asymmetry that the structure's symmetry forbids. Where it makes a site's atoms differ, the largest is given. An NQR line leaves out the hyperfine field of that order, which would split it."], "caution": "Some of these results are doubtful; see the notes after them.", "values": {"sites": {"Sc1": {"Vzz_1e21_V_per_m2": -2.44, "asymmetry": 0.31, "Vzz_axis": "at right angles to c (towards a neighbouring Ru)", "isotope": "45Sc", "quadrupole_coupling_size_MHz": 13.0, "highest_NQR_line_MHz": 2.76}, "Sc2": {"Vzz_1e21_V_per_m2": 1.65, "asymmetry": 0.75, "Vzz_axis": "at right angles to c", "isotope": "45Sc", "quadrupole_coupling_size_MHz": 8.8, "highest_NQR_line_MHz": 1.77}, "Ru": {"Vzz_1e21_V_per_m2": 9.03, "asymmetry": 0.0, "isotope": "101Ru", "quadrupole_coupling_size_MHz": 100, "highest_NQR_line_MHz": 30.1}, "P": {"Vzz_1e21_V_per_m2": 0.25, "asymmetry": 0.0}}}, "structure": {"cell": {"a": 7.209, "c": 3.852}, "sites": [["Sc", "3f", 0.4119, 0, 0], ["Sc", "3g", 0.7483, 0, 0.5], ["Ru", "1a", 0, 0, 0], ["P", "2d", "1/3", "2/3", 0.5]], "relaxed_in": "r²SCAN", "starting_structure": "a calculated one from the Open Quantum Materials Database"}, "ground_state": {"method": "r²SCAN", "program": "dft", "energy_above_hull_meV_per_atom": 56, "magnetic_order": "ferromagnetic", "kind_of_order_is_decided_in_this_method": false}, "notes_on_the_results": {"notes": ["At Ru and P, a coarser mesh of k-points may change the gradient by up to a quarter, or by 0.04 × 10²¹ V/m² where it is small.", "The remaining notes are on the crystal's structure and ground state.", "The magnetic order is undecided, since the lowest states are too close to rank with confidence. DFT often gives a metal weak moments that the real one lacks, so this one's may not be real."]}, "run_times": {"this_property": ["r²SCAN single point with electric field gradients, 2 runs (9 atoms, spin-polarised): 61 s (1,377 k-points) and 86 s (3,024 k-points) on 16 vCPUs (AMD EPYC)."]}}